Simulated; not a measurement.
{"formula": "MnSe", "space_group": "P6_3mc", "property": "relaxed structure and formation energy", "method": {"name": "r²SCAN", "program": "dft", "known_error": "On compounds other than oxides and halides in our tests, it missed measured formation enthalpies by 0.06 eV per atom and volumes by 1.6% on average. Its competing phases and elements may have used any of our builds. Put on one zero, their energies agreed within 0.13 meV per atom in nine of ten, but about one magnetic run in fifty ended in another state."}, "notes": ["A learned potential took the relaxation's first steps, and DFT finished it. No distortion of lower symmetry was looked for, except any that an order of spins or orbitals brings, so the crystal may be unstable against one.", "The hull is built from a list of measured and predicted phases of these elements, in the same method. Most of those were relaxed by a learned potential and then loosely by DFT, which in a few left the potential's cell as it was.", "In our tests the cohesive energies of 22 transition metals missed by 0.4 eV per atom on average, and a compound carries its elements' errors in proportion.", "Its gap is called direct or indirect in the zone of the magnetic cell, which is twice as large as the crystal's primitive cell and folds its bands.", "r²SCAN can choose the wrong magnetic order, or give one to a crystal that really has none."], "caution": "Some of these results are doubtful; see the notes after them.", "values": {"formation_energy_eV_per_atom": -0.937, "energy_above_hull_meV_per_atom": 0, "cohesive_energy_eV_per_atom": 3.82, "band_gap_eV": 2.38, "gap_is_direct": false, "least_direct_gap_eV": 2.46, "density_g_per_cm3": 4.44, "volume_Å3_per_atom": 25.02, "magnetic_order": "antiferromagnetic", "kind_of_order_is_decided_in_this_method": true, "net_moment_μB_per_formula_unit": 0.0, "dimensions_of_bonding": 3, "is_polar": true, "nearest_neighbours_Å": {"Mn–Se": 2.53}, "neighbours": {"Mn": "4 Se at 2.53 Å [MnSe₄ tetrahedron]", "Se": "4 Mn at 2.53 Å"}, "lowest_mixture_of_other_formulas": [{"formula": "Mn5Se4", "space_group": "I4/m", "share_of_atoms": 0.562, "formation_energy_eV_per_atom": -0.689, "structure_is_by_analogy": true}, {"formula": "Mn3Se4", "space_group": "Fd-3m", "share_of_atoms": 0.438, "formation_energy_eV_per_atom": -0.798, "structure_is_by_analogy": true}], "energy_above_that_mixture_meV_per_atom": -201}, "measured": ["Measured at an unlisted temperature: a = 4.120 Å and c = 6.720 Å (Wyckoff, Crystal Structures, volume 1, 1963; COD 9008872). The relaxed volume is 1.3% larger. In the measured cell, the relaxed fractional coordinates put every atom within 0.04 Å of its measured place.", "The measured band gap is about 3.4 eV, from excitonic transitions, at a low temperature, by optical reflectivity, on a superlattice of 50 nm MnSe and 10 nm CdSe layers, taken here to be of the form with space group P6_3mc (Grzybowski et al., arXiv:2611.09509, 2026).", "The measured magnetic order is antiferromagnetic, down to 2 K, by SQUID magnetometry, on a superlattice of 50 nm MnSe and 10 nm CdSe layers (Grzybowski et al., arXiv:2611.09509, 2026).", "The measured Néel temperature is 62 K, by SQUID magnetometry, on a superlattice of 50 nm MnSe and 10 nm CdSe layers (Grzybowski et al., arXiv:2611.09509, 2026).", "A measured gap includes the effects of vibrations and of spin–orbit coupling, which usually narrow it, and an optical one is lower again by the exciton's binding. Where the gap is indirect, a value that isn't said to be direct or indirect may be the lowest direct gap.", "A real order can be non-collinear, or repeat over a longer distance than any of the few arrangements that are calculated.", "Measured on MnSe (P63mc): band gap 3.5 eV (nanostructure, optical gap).", "Measured on MnSe (α, Fm-3m): cohesive energy 697.5 kJ/mol (298 K, mass spectrometry).", "Measured on MnSe (Fm-3m): cohesive energy 680 kJ/mol (heats of formation).", "Measured on MnSe (α, Fm-3m): cohesive energy 3.617 eV per atom (0 K, mass spectrometry).", "Measured on MnSe (Fm-3m): density 5.55 g/cm³ (288 K).", "Measured on MnSe (α, NaCl type, Fm-3m): density 5.47 g/cm³ (X-ray lattice constant).", "Measured on MnSe (cubic, Fm-3m): density 5.45 g/cm³ (298 K).", "Measured on MnSe (α, Fm-3m): formation enthalpy -177.9 kJ/mol (298.15 K, evaluated from high-temperature and solubility data).", "Measured on MnSe (α, Fm-3m): formation enthalpy -174.2 kJ/mol (298.15 K, weighted average of high-temperature measurements, vapour pressure and emf).", "Measured on MnSe (Fm-3m): formation enthalpy -156.5 kJ/mol (powder, 298 K, Knudsen effusion at 1414-1628 K).", "Measured: volume 24.70 Å³/atom (diffraction)."], "structure": {"cell": {"a": 4.133, "c": 6.767}, "sites": [["Mn", "2b", "1/3", "2/3", 0], ["Se", "2b", "1/3", "2/3", 0.3746]], "relaxed_in": "r²SCAN", "before_relaxation": {"source": "a measured one from the Crystallography Open Database", "space_group": "P6_3mc", "cell": {"a": 4.12, "c": 6.72}, "sites": [["Mn", "2b", "1/3", "2/3", 0], ["Se", "2b", "1/3", "2/3", 0.385]]}}, "notes_on_the_results": {"notes": ["Through its 4 Se, Mn shares corners with 12 Mn (Mn–Se–Mn 109 to 110°).", "The formation energy is relative to antiferromagnetic δ-Mn (lower in r²SCAN than its usual form) and trigonal Se.", "Another structure of this formula, a measured one (COD 1010117) in space group F-43m, lies 3 meV per atom below the crystal, which counts as a tie, and has nearly the same volume.", "Another structure of this formula, a measured one (COD 1541251) in space group Fm-3m, lies 37 meV per atom above the crystal.", "The relaxed crystal is itself among the listed phases, one from the Materials Project, and the Materials Project or the COD lists a sample in its space group.", "This formula's usual form at room temperature is the measured one in space group Fm-3m, though that isn't the lowest in this calculation.", "In its magnetic order, a distortion strains the crystal by up to 0.5%, which is averaged out in the structure that is given.", "Without a U, the gap in r²SCAN of a compound with moments on an open d shell can be several times too narrow."]}, "run_times": {"relaxation_and_ground_state": ["r²SCAN single point, 14 runs (spin-polarised): from 6 s (4 atoms, 245 k-points, light settings) to 20 s (8 atoms, 180 k-points) on 4 vCPUs (AMD EPYC), summing to 2.7 min.", "r²SCAN relaxation, 2 runs (spin-polarised, 5 steps): 14 s (4 atoms, 245 k-points) and 21 s (8 atoms, 48 k-points) on 4 vCPUs (AMD EPYC).", "r²SCAN single point with band energies (8 atoms, 180 k-points, bands at 79 k-points, spin-polarised): 18 s on 16 vCPUs (AMD EPYC).", "r²SCAN single point with band energies, 2 runs (8 atoms, 180 k-points, spin-polarised): 22 s (bands at 7 k-points) and 29 s (bands at 19 k-points) on 4 vCPUs (AMD EPYC).", "Together these used 21 vCPU-minutes."]}}